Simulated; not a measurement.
{"material": "amorphous Al₀.₆Y₀.₄O₁.₅ on GaAs", "family": "amorphous insulators on silicon, germanium and other cubic channels", "design": {"channel": "GaAs", "host": "Al", "guest": "Y", "share": 0.4, "nitrogen": 0}, "what": "one cell of amorphous Al₀.₆Y₀.₄O₁.₅", "formula": "Al26Y18O66", "method": "Quenched from the melt with the learned potential PET-MAD, which also gave the vibrations, and relaxed with its cell in r²SCAN (our DFT code). The gap with vibrations is from one snapshot, so its difference from the gap at rest is noisy. A gap is at Γ. It passes over one filled level for every 20 anions, and up to as many empty ones that are spread over fewer than ten atoms. The optical permittivity is from r²SCAN in VASP.", "check_against_measurements": {"summary": "This method failed its check, against internal photoemission from one group on 12 channels and photoemission from seven groups on silicon. Between channels, a change in the insulator's conduction edge over the channel's valence edge was 0.68 eV off (root mean square), where 0.5 was allowed and predicting no change gives 0.70. A change of insulator was 0.69 eV off for electrons, against 0.64, and 0.87 for holes, against 0.92. Without silica, both were about twice as far off as predicting no change. Against internal photoemission, the conduction edges of insulators other than silica lay 0.5 eV too low on silicon, on average, and 0.5 eV too high on germanium. Barriers for holes were 0.7 eV too high on average, and Al₂O₃'s and HfO₂'s on silicon 0.9 to 2.3 eV too high. Nine of the alloy channels weren't compared, SiGe among them. The channel's gap, which the barrier for electrons subtracts, is unchecked, as are the density, the permittivity and the bonds.", "properties": {}}, "caveats": ["By our own rule, a cell is partly crystallised if its cations' strongest Bragg peak is over half a perfect crystal's. Glassy ones have 0.15 to 0.4 of it, and some lie between.", "The hybrid's gaps of these glasses can miss those of real films by about 2 eV either way. Silica's is 9.9 eV against a measured 8.9 (Afanas'ev and Stesmans, 2000)."], "quench_ps": 13.8, "partly_crystallised": false, "density_g_cm3": 3.849, "optical_permittivity_zz": 3.148, "gap_ev": {"r2scan": 4.544, "hse06": 5.571, "dielectric_dependent_pbe0": 6.959, "dielectric_dependent_pbe0_with_vibrations": 6.753}, "cations": {"Al": {"anions_around": 4.192, "median_bond_angstrom": 1.774}, "Y": {"anions_around": 6.667, "median_bond_angstrom": 2.31}}, "largest_force_left_ev_angstrom": 0.052, "structure_from_learned_potential": {"lattice_angstrom": [[11.322, 0.0, 0.0], [0.0, 11.322, 0.0], [0.0, 0.0, 11.322]], "sites_fractional": [["O", 0.9784, 0.0614, 0.0006], ["Y", 0.8639, 0.869, 0.2368], ["O", 0.294, 0.2288, 0.3282], ["O", 0.9004, 0.1911, 0.4131], ["O", 0.8849, 0.0606, 0.2286], ["Y", 0.1687, 0.1386, 0.9549], ["Y", 0.3563, 0.9032, 0.9483], ["Y", 0.9999, 0.6441, 0.7754], ["Al", 0.6238, 0.005, 0.4219], ["O", 0.5425, 0.9224, 0.0383], ["Al", 0.6235, 0.5303, 0.8973], ["O", 0.3384, 0.7243, 0.0085], ["O", 0.7465, 0.0136, 0.9055], ["O", 0.2917, 0.0649, 0.8214], ["O", 0.692, 0.9012, 0.3303], ["O", 0.9552, 0.4271, 0.3472], ["Al", 0.2532, 0.3337, 0.7859], ["O", 0.9872, 0.6449, 0.4269], ["Y", 0.8142, 0.3803, 0.7161], ["O", 0.2316, 0.9912, 0.3617], ["Al", 0.2437, 0.4903, 0.586], ["Al", 0.2675, 0.6774, 0.3193], ["Al", 0.2302, 0.918, 0.2227], ["O", 0.9099, 0.831, 0.0473], ["O", 0.3364, 0.807, 0.2595], ["O", 0.5738, 0.1785, 0.9793], ["O", 0.1574, 0.5898, 0.2458], ["Al", 0.6726, 0.2644, 0.8999], ["O", 0.4012, 0.2814, 0.825], ["O", 0.4715, 0.5478, 0.9274], ["Y", 0.5054, 0.8984, 0.6529], ["Al", 0.8778, 0.0925, 0.8809], ["O", 0.6309, 0.7776, 0.7431], ["O", 0.7417, 0.3438, 0.3193], ["O", 0.3384, 0.493, 0.1228], ["Y", 0.5424, 0.8481, 0.2188], ["O", 0.2042, 0.7649, 0.4347], ["Al", 0.6756, 0.6551, 0.6617], ["O", 0.645, 0.3967, 0.9684], ["O", 0.2462, 0.4411, 0.8951], ["Al", 0.3383, 0.8837, 0.4387], ["O", 0.4399, 0.7808, 0.5077], ["O", 0.3874, 0.5927, 0.3707], ["O", 0.1199, 0.6461, 0.9199], ["Y", 0.3143, 0.1394, 0.4989], ["Al", 0.925, 0.3697, 0.9705], ["Al", 0.2603, 0.157, 0.1967], ["Al", 0.5979, 0.0324, 0.9471], ["O", 0.1224, 0.1059, 0.5633], ["O", 0.6643, 0.5248, 0.7474], ["O", 0.6542, 0.1433, 0.3468], ["Y", 0.7914, 0.5848, 0.4352], ["O", 0.3183, 0.9595, 0.5782], ["Al", 0.7997, 0.1848, 0.2917], ["Al", 0.9027, 0.3332, 0.4694], ["O", 0.1611, 0.5742, 0.6842], ["O", 0.0483, 0.8096, 0.6338], ["O", 0.9655, 0.3027, 0.6113], ["Y", 0.754, 0.8107, 0.9397], ["O", 0.2837, 0.3451, 0.6324], ["O", 0.7714, 0.5596, 0.2377], ["O", 0.1315, 0.2372, 0.7885], ["O", 0.5357, 0.6497, 0.1628], ["Al", 0.4229, 0.6118, 0.0659], ["Al", 0.0419, 0.1835, 0.6717], ["O", 0.3924, 0.545, 0.6164], ["O", 0.5006, 0.3422, 0.4468], ["O", 0.6715, 0.9675, 0.5665], ["O", 0.7087, 0.6252, 0.9798], ["O", 0.2908, 0.2403, 0.0703], ["Y", 0.0417, 0.0597, 0.3793], ["O", 0.4695, 0.98, 0.3936], ["Al", 0.0723, 0.5309, 0.3646], ["Y", 0.1859, 0.9282, 0.7132], ["O", 0.5076, 0.3306, 0.209], ["O", 0.6122, 0.6118, 0.5228], ["Y", 0.2972, 0.6278, 0.8252], ["O", 0.7968, 0.4278, 0.5341], ["O", 0.8843, 0.8012, 0.8056], ["O", 0.1512, 0.9268, 0.9268], ["Y", 0.4994, 0.3543, 0.6392], ["Y", 0.3594, 0.4104, 0.307], ["O", 0.947, 0.0741, 0.7421], ["O", 0.0424, 0.2796, 0.0178], ["Al", 0.6885, 0.6359, 0.1335], ["O", 0.104, 0.1432, 0.2049], ["Al", 0.8504, 0.4191, 0.2166], ["O", 0.2962, 0.0167, 0.123], ["O", 0.1891, 0.4705, 0.4442], ["O", 0.8324, 0.2478, 0.9005], ["O", 0.0857, 0.8894, 0.181], ["O", 0.9267, 0.4663, 0.8455], ["Al", 0.5942, 0.2926, 0.3312], ["Al", 0.055, 0.7747, 0.4819], ["Y", 0.1395, 0.5099, 0.0501], ["Al", 0.0396, 0.9049, 0.0301], ["O", 0.4546, 0.1591, 0.6292], ["Al", 0.4598, 0.6305, 0.5028], ["O", 0.3333, 0.8146, 0.7738], ["Y", 0.4428, 0.3453, 0.0207], ["O", 0.6515, 0.2785, 0.7469], ["O", 0.8171, 0.6879, 0.6031], ["O", 0.7156, 0.7864, 0.144], ["Y", 0.846, 0.8811, 0.6384], ["Al", 0.9728, 0.1677, 0.1246], ["O", 0.8552, 0.2653, 0.16], ["O", 0.9589, 0.8884, 0.4267], ["Al", 0.4234, 0.1334, 0.7779], ["O", 0.9383, 0.4699, 0.0918], ["O", 0.509, 0.0096, 0.8219]]}, "structure_after_r2scan": {"lattice_angstrom": [[11.05, -0.039, -0.063], [-0.039, 11.753, 0.205], [-0.063, 0.205, 11.158]], "sites_fractional": [["O", 0.97, 0.0538, 0.0047], ["Y", 0.8554, 0.8757, 0.2484], ["O", 0.3019, 0.2292, 0.3275], ["O", 0.9104, 0.1907, 0.4166], ["O", 0.8805, 0.0633, 0.2357], ["Y", 0.1686, 0.1277, 0.9609], ["Y", 0.3493, 0.8885, 0.954], ["Y", 0.9883, 0.6442, 0.7599], ["Al", 0.6149, 0.0148, 0.4166], ["O", 0.5593, 0.906, 0.041], ["Al", 0.6437, 0.5326, 0.9057], ["O", 0.3298, 0.7048, 0.0015], ["O", 0.7457, 0.0104, 0.8947], ["O", 0.2838, 0.0551, 0.8259], ["O", 0.6746, 0.9329, 0.3056], ["O", 0.9716, 0.4212, 0.3389], ["Al", 0.2457, 0.3376, 0.7952], ["O", 0.9894, 0.6468, 0.4166], ["Y", 0.8178, 0.3873, 0.7104], ["O", 0.2281, 0.9858, 0.3614], ["Al", 0.239, 0.4976, 0.5842], ["Al", 0.2691, 0.6856, 0.3087], ["Al", 0.2218, 0.9238, 0.2193], ["O", 0.8779, 0.8376, 0.0572], ["O", 0.3321, 0.813, 0.2399], ["O", 0.5821, 0.1739, 0.9804], ["O", 0.1565, 0.6023, 0.2372], ["Al", 0.6766, 0.2669, 0.8999], ["O", 0.3922, 0.2732, 0.8337], ["O", 0.4849, 0.5442, 0.9232], ["Y", 0.5006, 0.9037, 0.6539], ["Al", 0.8775, 0.092, 0.8759], ["O", 0.6266, 0.7772, 0.7379], ["O", 0.7591, 0.3321, 0.3451], ["O", 0.3428, 0.4877, 0.1217], ["Y", 0.5421, 0.8261, 0.2286], ["O", 0.2069, 0.7665, 0.4274], ["Al", 0.6808, 0.6622, 0.6575], ["O", 0.661, 0.3956, 0.9683], ["O", 0.2443, 0.4506, 0.8914], ["Al", 0.3286, 0.8833, 0.4472], ["O", 0.4443, 0.7857, 0.4999], ["O", 0.3934, 0.6034, 0.3608], ["O", 0.1139, 0.6555, 0.9009], ["Y", 0.3206, 0.1251, 0.4936], ["Al", 0.9398, 0.3605, 0.963], ["Al", 0.2634, 0.1592, 0.1976], ["Al", 0.6004, 0.0303, 0.9532], ["O", 0.1259, 0.1066, 0.5647], ["O", 0.6963, 0.5444, 0.7576], ["O", 0.6476, 0.152, 0.3529], ["Y", 0.7871, 0.5999, 0.4185], ["O", 0.3074, 0.9501, 0.586], ["Al", 0.8003, 0.1826, 0.2994], ["Al", 0.893, 0.3355, 0.4598], ["O", 0.1501, 0.5822, 0.6695], ["O", 0.0513, 0.8064, 0.6298], ["O", 0.9547, 0.2939, 0.6092], ["Y", 0.7401, 0.8124, 0.9182], ["O", 0.278, 0.362, 0.6425], ["O", 0.7676, 0.5193, 0.2291], ["O", 0.1299, 0.2356, 0.7912], ["O", 0.5399, 0.6518, 0.1504], ["Al", 0.4274, 0.6023, 0.0569], ["Al", 0.043, 0.1834, 0.6695], ["O", 0.388, 0.5567, 0.6165], ["O", 0.5049, 0.3519, 0.4511], ["O", 0.6732, 0.9671, 0.5584], ["O", 0.7187, 0.6348, 0.9923], ["O", 0.2946, 0.2386, 0.0677], ["Y", 0.0398, 0.0603, 0.384], ["O", 0.4569, 0.9931, 0.4168], ["Al", 0.074, 0.5346, 0.3574], ["Y", 0.1698, 0.9297, 0.7224], ["O", 0.5178, 0.3402, 0.2129], ["O", 0.6121, 0.6149, 0.523], ["Y", 0.2955, 0.6318, 0.8092], ["O", 0.8176, 0.4511, 0.53], ["O", 0.8836, 0.8044, 0.8006], ["O", 0.1413, 0.9162, 0.9348], ["Y", 0.4855, 0.3523, 0.6436], ["Y", 0.3628, 0.4142, 0.3109], ["O", 0.9583, 0.0669, 0.7433], ["O", 0.0396, 0.2579, 0.0165], ["Al", 0.697, 0.6254, 0.1486], ["O", 0.1047, 0.1367, 0.2079], ["Al", 0.8666, 0.4064, 0.2115], ["O", 0.2919, 0.022, 0.1198], ["O", 0.1977, 0.4776, 0.4366], ["O", 0.8366, 0.2422, 0.8907], ["O", 0.0732, 0.8888, 0.1827], ["O", 0.9404, 0.4587, 0.8396], ["Al", 0.6016, 0.2996, 0.3406], ["Al", 0.0547, 0.7709, 0.478], ["Y", 0.1442, 0.5332, 0.0429], ["Al", 0.0184, 0.9027, 0.0319], ["O", 0.4457, 0.1627, 0.6359], ["Al", 0.4582, 0.6384, 0.5], ["O", 0.332, 0.8166, 0.7783], ["Y", 0.4469, 0.345, 0.0245], ["O", 0.6451, 0.2962, 0.7468], ["O", 0.8188, 0.7034, 0.5899], ["O", 0.728, 0.7301, 0.255], ["Y", 0.8484, 0.8848, 0.6257], ["Al", 0.9672, 0.1607, 0.1261], ["O", 0.8517, 0.2613, 0.1626], ["O", 0.9552, 0.8874, 0.4299], ["Al", 0.4142, 0.1309, 0.7863], ["O", 0.9577, 0.4554, 0.0846], ["O", 0.5038, 0.009, 0.8289]]}, "run_times": ["r²SCAN and HSE06 on the channel's crystal in our DFT code (8 atoms): 46 s on 16 vCPUs (Intel Xeon).", "melt, quench and vibrations of the glass with PET-MAD, 6 runs (110 atoms): 780 to 2,327 s each on 4 vCPUs (AMD EPYC, Intel Xeon).", "r²SCAN relaxation of the glass in our DFT code, 6 runs (110 atoms): 88 to 298 s each on 16 vCPUs (AMD EPYC, Intel Xeon).", "levels of the glass in our DFT code, once with HSE06 and twice with dielectric-dependent PBE0, 6 runs (110 atoms): 151 to 569 s each on 16 vCPUs (AMD EPYC).", "melt and quench of the insulator on the channel with PET-MAD, 10 runs (245 atoms): 569 to 1,278 s each on 16 vCPUs (AMD EPYC, Intel Xeon).", "r²SCAN relaxation of the stack in our DFT code, 10 runs (245 atoms): 190 to 806 s each on 16 vCPUs (AMD EPYC, Intel Xeon)."]}